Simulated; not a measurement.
{"formula": "Tl2Ce2TiS6", "space_group": "C2/m", "property": "refractive index and optical absorption", "method": {"name": "r²SCAN+rVV10 by independent particles, moved to HSE06's gap, without excitons, local fields, phonons or spin–orbit coupling", "program": "dft"}, "notes": ["Coordinates of k are in the reciprocal axes of the conventional cell.", "The remaining notes are on the crystal's structure and ground state.", "r²SCAN leaves the 4f electron of trivalent Ce at the Fermi level, which can make an insulator a metal. A partly filled 4f shell has several states in r²SCAN, and a calculation can end in one that is up to 0.1 eV per atom above the lowest.", "Beside the open 4f shell of trivalent Ce, Eu or Yb, the gap in r²SCAN+rVV10 usually opens at the 4f levels, and was 4 to 8 times too narrow in our tests on five oxides.", "r²SCAN+rVV10 can choose the wrong magnetic order, or give one to a crystal that really has none."], "caution": "Some of these results are doubtful; see the notes after them.", "structure": {"cell": {"a": 6.938, "b": 11.842, "c": 7.644, "beta": 107.84}, "sites": [["Tl", "4g", 0, 0.1723, 0], ["Ce", "4h", 0, 0.334, 0.5], ["Ti", "2c", 0, 0, 0.5], ["S", "4i", 0.2222, 0, 0.2989], ["S", "8j", 0.2156, 0.1478, 0.6954]], "relaxed_in": "r²SCAN+rVV10", "starting_structure": "a calculated one from the Alexandria database"}, "values": {"refractive_index_at_589_nm": null, "onset_of_direct_absorption_at_1_per_μm_eV": null}, "ground_state": {"method": "r²SCAN+rVV10", "program": "dft", "energy_above_hull_meV_per_atom": 85, "magnetic_order": "antiferromagnetic", "kind_of_order_is_decided_in_this_method": false}, "notes_on_the_results": {"notes": ["The unshifted direct gap is under 0.15 eV. The dipoles grow as one over that gap, and a shift doesn't shrink them, so the absorption near the edge can be far too high. So none of the figures in these notes is given as a value.", "Optical spectrum by independent particles, in the DFT code with r²SCAN+rVV10, without excitons, local fields, phonons or spin–orbit coupling. Every transition is moved up by 1.64 eV, which makes the least direct gap 1.77 eV, as in HSE06. The band gap in HSE06 is 1.61 eV, and without phonons nothing is absorbed between the two.", "The transition across r²SCAN+rVV10's least direct gap, at the zone-boundary point k = (0, 1, 0.5), is forbidden or nearly so: its Kane energy 2|p|²/m is under 0.01 eV. No transition at that point up to 3.0 eV higher has a mean Kane energy of 1 eV. But absorption is strong just above that gap, from transitions at other k-points, so this one doesn't describe the edge, which is given no Kane energy.", "Averaged over polarisations, absorption reaches 1 per μm (10⁴ cm⁻¹) at 1.77 eV, which is 0.16 eV above the band gap of 1.61 eV, and 10 per μm at 1.78 eV. At 589 nm (2.10 eV) it is 1.6 per μm.", "Up to 9 eV, the mean ε₂, smoothed by 0.1 eV, has peaks of 5.2 at 1.9 eV, 7.0 at 4.1 eV and 8.6 at 7.2 eV.", "With the ions held, the mean permittivity is 6.85 in the static limit, for a long-wave index of 2.62 and a birefringence of 0.165. At 589 nm the mean refractive index is 2.17 (1.98 at 27° from c, 2.26 at 45° from a and 2.27 along b), with a birefringence of 0.291. That photon's energy lies above the direct gap, so the index there is the real part of a complex one, and can change fast with the wavelength. The mean index rises by 0.2014 from 656 to 486 nm, for an Abbe number of 5.9, which doesn't count, since the crystal absorbs at or near those wavelengths.", "Sunlight (AM1.5G) offers 25.1 mA/cm² above the band gap of 1.61 eV, of which a film 500 nm thick on a mirror, with no reflection at its front, absorbs 13.7 by direct transitions. With only the radiative loss of a perfect absorber with that gap, the film's efficiency would be 16.4%.", "The shift exceeds the gap that it corrects, so the strength of the absorption near the edge is uncertain. In a magnet one shift for all transitions is crude, and those within an ion's own shell, which colour many such crystals, are missing. With Tl, spin–orbit coupling could lower the edge by anything from almost nothing to about 1.2 eV, and no value from this spectrum is corrected for that. If p, d or f levels of Tl form a band edge, spin–orbit coupling mixes them, which can brighten a weak or forbidden transition, though not one that parity forbids. r²SCAN+rVV10 misplaces the f levels of Ce, so the transitions from or to them are unreliable.", "The remaining notes are on the crystal's structure and ground state.", "The magnetic order is undecided, since the states that were compared may fill their orbitals differently."], "on_the_method": {"known_error": "Our tests don't cover a spectrum that fails its checks."}}, "run_times": {"this_property": ["HSE06 single point with band energies (11 atoms, 3×3×3 k-mesh, bands at 8 k-points, spin-polarised): 10 min on 16 vCPUs (Intel Xeon).", "r²SCAN+rVV10 single point with independent-particle optics, 2 runs (11 atoms, 192 k-points, spin-polarised): 3.2 min (1 k-point for the optics, 44 empty bands) and 23 min (83 empty bands, k·p interpolation between the k-points) on 16 vCPUs (Intel Xeon).", "Together these used 9.6 vCPU-hours."]}}